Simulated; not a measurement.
{"formula": "Sc2AgAu2Zn3", "space_group": "P-4m2", "property": "optical response and colour of a metal", "method": {"name": "r²SCAN", "program": "dft", "known_error": "In our tests on 21 metals, its reflectance near 633 nm missed the measured one by 4 percentage points in the median, but by 19 to 28 in copper, TiN and AuAl₂, and in an earlier test by 38 in VN."}, "notes": ["The spectrum is that of independent particles, without local fields or spin–orbit coupling. The free electrons' damping isn't calculated, but taken as 0.1 eV. The transitions between bands are smeared by 0.1 eV, and their lifetimes, which would smooth peaks and dips, are left out.", "A reflectance is a flat surface's at normal incidence, and the colour is that of its mirror reflection in daylight. They and ε are means over polarisations. The film is free-standing and has that mean ε, and the sunlight is AM1.5G. The sphere is far smaller than the wavelength, and a value for a range is a mean over photon energy. The dip is the lowest clear local minimum from 390 to 750 nm, and its place is only rough.", "r²SCAN puts the filled d bands of Au too high, so any transitions from them begin too low, in a true metal by some tenths of an eV.", "The lowest plasmon is taken as the first energy at which ε₁ rises through zero with an ε₂ under 2, or under 5 if that zero is sharp. The strongest peak of energy loss can lie far higher. Over 8 eV ε₁ often grazes zero, so the plasmon can be many eV wide, and another zero could have counted. Its energy hasn't been tested against measurement."], "structure": {"cell": {"a": 4.569, "c": 6.493}, "sites": [["Sc", "2g", 0, 0.5, 0.2534], ["Ag", "1a", 0, 0, 0], ["Au", "1b", 0.5, 0.5, 0], ["Au", "1d", 0, 0, 0.5], ["Zn", "1c", 0.5, 0.5, 0.5], ["Zn", "2g", 0, 0.5, 0.7438]], "relaxed_in": "r²SCAN", "starting_structure": "a calculated one from the Open Quantum Materials Database"}, "values": {"unscreened_plasma_energy_of_free_electrons_eV": 4.95, "least_unscreened_plasma_energy_over_polarisations_eV": 4.8, "polarisation_of_plasmon_and_onset": "none, as they are those of the mean ε", "lowest_plasmon_eV": 12.53, "interband_onset_eV": null, "reflectance_percent": {"450 nm": 37, "550 nm": 47, "633 nm": 64, "650 nm": 67}, "permittivity_at_633_nm": {"ε1": -8.2, "ε2": 9.4}, "dip_in_reflectance": {"wavelength_nm": 440, "reflectance_percent": 37}, "interband_ε2": {"0.5 eV": 78, "0.75 eV": 42, "1 eV": 32, "1.25 eV": 30, "1.5 eV": 20, "2 eV": 8.6, "3 eV": 9.8, "5 eV": 9.5}, "plasmonic_quality_−ε1/ε2_at_633_nm": 0.88, "colour_CIELAB": {"L*": 76, "a*": 7, "b*": 13, "C*": 15}, "sunlight_absorbed_by_an_opaque_piece_percent": 37, "daylight_through_a_10_nm_film_percent": 42, "width_of_hyperbolic_range_eV": 0.0, "absorption_of_a_small_sphere_in_water_um2_per_um3": {"400 to 700 nm": 23, "700 to 1350 nm": 4.7}, "mean_interband_ε2_from_800_to_2500_nm": 36}, "ground_state": {"method": "r²SCAN", "program": "dft", "energy_above_hull_meV_per_atom": 45, "magnetic_order": "none"}, "notes_on_the_results": {"notes": ["The free electrons' plasma energy is 4.95 eV (5.0 across c and 4.8 along c). The mean ε₁ first rises through zero at 2.57 eV, but with an ε₂ of 8.7 that is too damped to count as a plasmon. The lowest zero that is sharp, or has little loss, is the plasmon at 12.53 eV.", "Up to 8 eV, the mean ε₂ of the transitions between bands has a local peak of 13 at 3.5 eV. It is already over 1 at 0.3 eV, the lowest energy that is looked at, so no onset is given. A clear window, in which it stays under 1 just above the plasmon, is looked for only where the plasmon lies under 5 eV.", "Between 0.5 and 5 eV, a small sphere of it in water absorbs with its most prominent peak at 2.51 eV, where its cross-section for each volume is 28 μm² per μm³ and ε is −0.88 + 8.6i for the polarisation that absorbs most. By 5 eV that cross-section has risen further, to 54. The sphere's plasmon needs ε₁ near −3.5 and a small ε₂.", "From 2.50 eV to 2.60 eV, ε₁ is negative for one polarisation and positive for another, and that is the widest of several such stretches. But to count as hyperbolic it has to be larger in size than ε₂ in both, and no such range is 0.05 eV wide. Within that stretch it comes nearest at 2.55 eV, where ε is −0.55 + 8.5i across c and 0.53 + 9.1i along c."]}, "run_times": {"this_property": ["r²SCAN single point with independent-particle optics (8 atoms, 490 k-points, 245-point k-mesh for the optics, 111 bands, k·p interpolation between the k-points): 69 s on 4 vCPUs (AMD EPYC)."]}}